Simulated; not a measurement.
{"formula": "CaGe4O9", "space_group": "C2", "property": "band gap", "method": {"name": "HSE06, without phonons or spin–orbit coupling, but for the values that name the coupling", "program": "dft"}, "structure": {"cell": {"a": 7.209, "b": 11.119, "c": 4.715, "beta": 116.14}, "sites": [["Ca", "2a", 0, 0, 0], ["Ge", "2a", 0, 0.6866, 0], ["Ge", "2b", 0, 0.5106, 0.5], ["Ge", "4c", 0.2249, 0.2861, 0.3173], ["O", "2a", 0, 0.2296, 0], ["O", "4c", 0.1052, 0.8169, 0.8468], ["O", "4c", 0.1441, 0.5719, 0.8755], ["O", "4c", 0.2016, 0.4212, 0.4917], ["O", "4c", 0.2218, 0.6732, 0.4023]], "relaxed_in": "r²SCAN", "starting_structure": "a calculated one from the Open Quantum Materials Database"}, "values": {"band_gap_eV": 5.17, "gap_type": "direct", "valence_top_at": "Γ", "conduction_bottom_at": "Γ", "least_direct_gap_eV": 5.17, "band_gap_with_spin_orbit_eV": 5.17}, "ground_state": {"method": "r²SCAN", "program": "dft", "energy_above_hull_meV_per_atom": 27, "band_gap_eV": 3.99, "magnetic_order": "none"}, "notes_on_the_results": {"notes": ["Spin–orbit coupling doesn't change the gap in r²SCAN on this structure, and so is taken not to change HSE06's."], "on_the_method": {"known_error": "In our tests on crystals other than halides to which it gave 4 to 6 eV, HSE06 missed 14 measured band gaps by 0.4 eV on average, nearly always too narrow, and 28 edges of absorption by as much, either way."}}, "run_times": {"this_property": ["HSE06 single point with band energies (14 atoms, 36 k-points, bands at 3 k-points): 31 s on 16 vCPUs (AMD EPYC).", "r²SCAN+SOC single point with band energies (14 atoms, 60 k-points, with a search for the band edges): 5.6 min on 16 vCPUs (Intel Xeon).", "Together these used 98 vCPU-minutes.", "Of these, the runs added for a study of the band edges with spin–orbit coupling used 90 vCPU-minutes."]}}